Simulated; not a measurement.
{"formula": "CeCrF5", "space_group": "C2/c", "property": "refractive index and optical absorption", "method": {"name": "r²SCAN+U by independent particles, moved to HSE06's gap, without excitons, local fields, phonons or spin–orbit coupling", "program": "dft", "known_error": "We have no test on magnets, and in our tests on 54 other crystals with direct gaps over 1.2 eV, it missed the refractive index measured below the gap by 3% on average."}, "notes": ["Spin–orbit coupling, which is left out, splits a partly filled f shell, and may change the gap and this spectrum markedly.", "The onsets share the error of HSE06's gap. In our tests on 44 magnetic insulators of 3d metals, HSE06 missed the measured gap, mostly an edge of absorption, by 0.7 eV on average, and was usually too wide.", "Coordinates of k are in the reciprocal axes of the conventional cell.", "The remaining notes are on the crystal's structure and ground state.", "In our tests on five chlorides and bromides, the gap in r²SCAN with a U was up to 1.5 eV too narrow. We have tested no fluoride, whose gap may be several eV too narrow.", "r²SCAN+U can choose the wrong magnetic order, or give one to a crystal that really has none."], "caution": "Some of these results are doubtful; see the notes after them.", "structure": {"cell": {"a": 9.184, "b": 7.348, "c": 7.625, "beta": 113.32}, "sites": [["Ce", "4e", 0, 0.4429, 0.25], ["Cr", "4a", 0, 0, 0], ["F", "4e", 0, 0.1046, 0.25], ["F", "8f", 0.0128, 0.3217, 0.9643], ["F", "8f", 0.2295, 0.0364, 0.6214]], "relaxed_in": "r²SCAN+U (U = 1 eV on Ce and 1 eV on Cr)", "starting_structure": "a calculated one from the Alexandria database"}, "values": {"refractive_index_at_long_wavelengths": 1.49, "electronic_permittivity": 2.22, "refractive_index_at_589_nm": 1.5, "birefringence_at_long_wavelengths": 0.008, "birefringence_at_589_nm": 0.004, "abbe_number": 47, "onset_of_direct_absorption_at_1_per_μm_eV": 3.92, "onset_above_band_gap_eV": 0.15, "onset_of_direct_absorption_at_10_per_μm_eV": 4.03, "direct_absorption_at_589_nm_per_μm": 0, "efficiency_of_an_ideal_solar_cell_0.5_μm_thick_by_direct_absorption_percent": 0.1}, "ground_state": {"method": "r²SCAN+U", "program": "dft", "energy_above_hull_meV_per_atom": 90, "magnetic_order": "ferromagnetic", "kind_of_order_is_decided_in_this_method": false}, "notes_on_the_results": {"notes": ["Every transition is moved up by 1.95 eV, which makes the least direct gap 3.81 eV, as in HSE06. The band gap in HSE06 is 3.77 eV, and without phonons nothing is absorbed between the two.", "The transition across r²SCAN+U's least direct gap, at a point near k = (0.44, 0.5, 0.1), is forbidden or nearly so: its Kane energy 2|p|²/m is under 0.01 eV. No transition at that point up to 3.0 eV higher has a mean Kane energy of 1 eV.", "The polarisations' onsets lie close together: their spread, from where one reaches 1 per μm to where all do, is 0.07 eV.", "Up to 11 eV, the mean ε₂, smoothed by 0.1 eV, has peaks of 0.47 at 4.1 eV, 0.19 at 5.0 eV, 0.36 at 6.4 eV and 0.50 at 7.4 eV.", "The shift exceeds the gap that it corrects, so the strength of the absorption near the edge is uncertain. Where that absorption is strong, the index is uncertain too, even at long wavelengths. In a magnet one shift for all transitions is crude, and those within an ion's own shell, which colour many such crystals, are missing. r²SCAN+U misplaces the f levels of Ce, so the transitions from or to them are unreliable.", "The remaining notes are on the crystal's structure and ground state.", "The lowest calculated mixture of competing phases rests on the fitted energy of Cr, with which that metal's compounds are usually off by 0.1 eV for each of its atoms, and seldom by over 0.3. Alloys and other metal-rich compounds of Cr are left out in r²SCAN+U, and one of them might lower the mixture.", "The magnetic order is undecided, since the lowest states are too close to rank with confidence."]}, "run_times": {"this_property": ["HSE06 single point with band energies (14 atoms, 45 k-points, bands at 10 k-points, spin-polarised): 6.8 min on 16 vCPUs (Intel Xeon).", "r²SCAN+U single point with independent-particle optics, 2 runs (14 atoms, 192 k-points, spin-polarised): 85 s (1 k-point for the optics, 56 empty bands) and 17 min (82 empty bands, k·p interpolation between the k-points) on 16 vCPUs (Intel Xeon).", "Together these used 6.8 vCPU-hours."]}}